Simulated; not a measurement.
{"formula": "CaAl2", "space_group": "Fd-3m", "property": "relaxed structure and ground state", "method": {"name": "r²SCANh", "program": "dft", "in_general": "The crystal is relaxed with density functional theory in a plane-wave PAW code, using r²SCANh, a hybrid of r²SCAN with a tenth of exact exchange, with spin. DFT starts from a learned potential's guess (PET-MAD or PET-OMat) where that lies near the starting structure, and from the starting structure too where the guess goes far. A few collinear magnetic orders are tried wherever a moment survives, and the relaxation keeps the starting symmetry unless such an order lowers it. All this is at 0 K, for perfectly ordered crystals, without zero-point energy, spin–orbit coupling, a Hubbard U or long-range dispersion forces. Here r²SCAN relaxes each crystal first and searches its magnetic orders. r²SCANh then relaxes it again on a coarser k-mesh, and its energy is corrected to the usual mesh by the change that r²SCAN shows between the two. That leaves an error of about 2 meV per atom in an insulator, and up to 20 in a metal. Where both functionals give a crystal no moments and a gap of over 0.15 eV, and r²SCAN shows that the coarser mesh displaces its structure, that is corrected in the same way."}, "notes": ["r²SCANh began from r²SCAN's result, and ran on a coarser k-mesh. Its energy is corrected to the usual mesh by the change that r²SCAN shows between the two, which in a metal leaves it uncertain by 5 to 20 meV per atom."], "values": {"volume_Å3_per_atom": 21.26, "density_g_per_cm3": 2.45, "formation_energy_eV_per_atom": -0.357, "band_gap_eV": 0.0, "magnetic_order": "none"}, "structure": {"origin_choice": 2, "cell": {"a": 7.99}, "sites": [["Ca", "8a", 0.125, 0.125, 0.125], ["Al", "16d", 0.5, 0.5, 0.5]], "relaxed_in": "r²SCANh", "starting_structure": "a measured one from the Crystallography Open Database", "before_relaxation": {"space_group": "Fd-3m", "origin_choice": 2, "cell": {"a": 8.02}, "sites": [["Ca", "8a", 0.125, 0.125, 0.125], ["Al", "16d", 0.5, 0.5, 0.5]]}}, "measured": ["Measured at an unlisted temperature: a = 8.020 Å (Zeitschrift für Kristallographie 100, 540, 1939; COD 1010450). Cells that old were often given in kX units, and so may be 0.2% too short. The relaxed volume is 1.1% smaller."], "notes_on_the_results": {"notes": ["Relaxed CaAl₂: space group Fd-3m, 6 atoms in the primitive cell, 21.26 Å³ per atom, 2.45 g/cm³", "Neighbours: Ca has 12 Al at 3.31 Å and 4 Ca at 3.46 Å. Al has 6 Al at 2.82 Å and 6 Ca at 3.31 Å [icosahedron].", "Formation energy: −0.357 eV per atom, from fcc Ca (space group Fm-3m) and fcc Al (space group Fm-3m).", "Magnetism: no moments. No lower state with moments came from a search in r²SCAN.", "r²SCAN had relaxed the crystal to 21.19 Å³ per atom.", "Band gap (r²SCANh): none, so it is a metal."]}, "run_times": {"this_calculation": ["r²SCAN single point, 10 runs (6 atoms): from 1 s (7×7×7 k-mesh, light settings) to 14 s (7×7×7 k-mesh, spin-polarised, light settings) on 4 vCPUs, summing to 45 s.", "r²SCAN single point, 3 runs (12 atoms, spin-polarised, light settings): from 6 s (256 k-points) to 10 s (216 k-points) on 16 vCPUs, summing to 23 s.", "r²SCAN relaxation (6 atoms, 7×7×7 k-mesh, 4 steps): 7 s on 4 vCPUs (AMD EPYC).", "r²SCANh relaxation (6 atoms, 5×5×5 k-mesh, 3 steps): 20 s on 16 vCPUs (AMD EPYC).", "Together these used 15 vCPU-minutes."]}}